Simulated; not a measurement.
{"formula": "RbKSrH4", "space_group": "I4mm", "property": "effective masses", "method": {"name": "r²SCAN+rVV10 without spin–orbit coupling or phonons, as the bare bands' conductivity masses, averaged over each edge's carriers at 300 K", "program": "The DFT code and BoltzTraP2 26.3.1", "known_error": "In our tests against HSE06 with spin–orbit coupling, r²SCAN's mean masses were 8% off for the electrons of 12 semiconductors and 13% off for the holes of nine, which were mostly too light."}, "notes": ["A carrier's mass is the harmonic mean over directions.", "The distance to the next band is the least at one k-point, among the states within 0.1 eV of the edge.", "Coordinates of k are in the reciprocal axes of the conventional cell.", "The remaining notes are on the crystal's structure and ground state.", "The gap in r²SCAN+rVV10 is typically 20 to 30% too narrow, by our tests."], "values": {"electron_mass_mₑ": 0.94, "electron_masses_by_direction_mₑ": {"in the ab plane": 0.65, "along c": 8.5}, "electron_density_of_states_mass_mₑ": 2.8, "effective_density_of_conduction_states_at_300_K_per_cm3": 1.2e+20, "conduction_bottom_at": "zone-boundary point k = (0.5, 0.5, 0)", "distance_to_the_next_conduction_band_eV": 0.8, "hole_mass_mₑ": 2.7, "hole_masses_by_direction_mₑ": {"in the ab plane": 4.6, "along c": 1.5}, "hole_density_of_states_mass_mₑ": 11, "effective_density_of_valence_states_at_300_K_per_cm3": 9.5e+20, "valence_top_at": "near k = (0.29, 0.29, 0)", "distance_to_the_next_valence_band_eV": 0.27}, "structure": {"cell": {"a": 4.688, "c": 14.679}, "sites": [["Rb", "2a", 0, 0, 0], ["K", "2a", 0, 0, 0.298], ["Sr", "2a", 0, 0, 0.6489], ["H", "2a", 0, 0, 0.4804], ["H", "2a", 0, 0, 0.8143], ["H", "4b", 0, 0.5, 0.1519]], "relaxed_in": "r²SCAN+rVV10", "starting_structure": "a calculated one from the Alexandria database"}, "ground_state": {"method": "r²SCAN+rVV10", "program": "dft", "energy_above_hull_meV_per_atom": 78, "magnetic_order": "none"}, "run_times": {"this_property": ["r²SCAN+rVV10 single point with band energies, 2 runs (7 atoms, 75 k-points): 7 s (bands at 1 k-point) and 13 s (bands at 48 k-points) on 4 vCPUs (Intel Xeon).", "r²SCAN+rVV10 single point with band energies, 4 runs (7 atoms, 75 k-points): from 6 s (bands at 252 k-points) to 16 s (bands at 320 k-points) on 16 vCPUs, summing to 45 s.", "BoltzTraP2, band interpolation and Boltzmann transport (7 atoms, 4 bands, 507 irreducible k-points): 5 s on 4 vCPUs (AMD EPYC).", "Together these used 14 vCPU-minutes."]}}